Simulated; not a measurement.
{"formula": "AgPd2F5", "space_group": "C2/m", "property": "infrared spectrum", "method": {"name": "r²SCAN, from the harmonic vibrations at Γ and the Born charges, with those charges from Berry phases, and with the electronic permittivity in HSE06", "program": "dft", "known_error": "In our tests of r²SCAN on 200 measured infrared and Raman lines of 41 crystals, half of the frequencies were within 1.6% and nine in ten within 7%, soft ones worst, but no intensity was compared with a measurement; none of those tests was on a magnet."}, "notes": ["In our tests HSE06's electronic permittivity was 5% below the measured one in MnO, and 7 to 25% below PBEsol+U's in four oxides.", "By symmetry, the optical modes are 10Ag + 8Bg, seen in Raman spectra alone; and 12Au + 15Bu, seen in infrared spectra alone.", "Only a few kinds of bond are examined in naming a mode's motion, so it may also stretch others.", "The lines are at their harmonic, transverse frequencies. Stability away from Γ wasn't calculated. Intensities are areas, averaged over directions and for a mole of the formula as it's written. A relative one has the largest as 100, and is null where symmetry forbids the line. Brackets give the direction of the field that is absorbed. Only the main shares of the kinetic energy are given.", "The remaining notes are on the crystal's structure and ground state.", "r²SCAN can choose the wrong magnetic order, or give one to a crystal that really has none."], "caution": "Some of these results are doubtful; see the notes after them.", "structure": {"cell": {"a": 11.661, "b": 7.066, "c": 6.093, "beta": 114.2}, "sites": [["Ag", "4i", 0.4157, 0, 0.6427], ["Pd", "2a", 0, 0, 0], ["Pd", "2c", 0, 0, 0.5], ["Pd", "4e", 0.25, 0.25, 0], ["F", "4i", 0.3636, 0, 0.0794], ["F", "8j", 0.1232, 0.197, 0.174], ["F", "8j", 0.1259, 0.2049, 0.6239]], "relaxed_in": "r²SCAN", "starting_structure": "a calculated one, made by putting other elements into a structure from the Materials Project or the Crystallography Open Database and relaxing it with the learned potential PET-OMat"}, "values": {"infrared_active_lines": 27, "strongest_line_cm-1": 505, "its_intensity_km_per_mol": 381, "total_intensity_km_per_mol": 1490, "highest_polar_longitudinal_frequency_cm-1": 559, "lines": [{"frequency_cm-1": 17, "symmetry": "Bu (⊥ b)", "relative_intensity": 7, "raman_active": false, "kinetic_energy": "Ag 71%"}, {"frequency_cm-1": 40, "symmetry": "Ag", "relative_intensity": null, "raman_active": true, "kinetic_energy": "Ag 81%, F 19%"}, {"frequency_cm-1": 49, "symmetry": "Bg", "relative_intensity": null, "raman_active": true, "kinetic_energy": "Ag 61%, F 39%"}, {"frequency_cm-1": 49, "symmetry": "Ag", "relative_intensity": null, "raman_active": true, "kinetic_energy": "Ag 95%"}, {"frequency_cm-1": 52, "symmetry": "Bu (⊥ b)", "relative_intensity": 5, "raman_active": false, "kinetic_energy": "Ag 62%, Pd 25%"}, {"frequency_cm-1": 62, "symmetry": "Bg", "relative_intensity": null, "raman_active": true, "kinetic_energy": "F 81%, Ag 19%"}, {"frequency_cm-1": 75, "symmetry": "Au (∥ b)", "relative_intensity": 6, "raman_active": false, "kinetic_energy": "Ag 65%, Pd 28%"}, {"frequency_cm-1": 84, "symmetry": "Au (∥ b)", "relative_intensity": 0, "raman_active": false, "kinetic_energy": "Pd 58%, F 39%"}, {"frequency_cm-1": 92, "symmetry": "Bu (⊥ b)", "relative_intensity": 0, "raman_active": false, "kinetic_energy": "Pd 71%, F 29%"}, {"frequency_cm-1": 99, "symmetry": "Ag", "relative_intensity": null, "raman_active": true, "kinetic_energy": "F 78%, Ag 22%"}, {"frequency_cm-1": 112, "symmetry": "Au (∥ b)", "relative_intensity": 0, "raman_active": false, "kinetic_energy": "Pd 75%, F 25%"}, {"frequency_cm-1": 115, "symmetry": "Bg", "relative_intensity": null, "raman_active": true, "kinetic_energy": "F 80%, Ag 20%"}, {"frequency_cm-1": 120, "symmetry": "Bu (⊥ b)", "relative_intensity": 0, "raman_active": false, "kinetic_energy": "Pd 71%, F 23%"}, {"frequency_cm-1": 123, "symmetry": "Au (∥ b)", "relative_intensity": 1, "raman_active": false, "kinetic_energy": "Pd 84%, F 16%"}, {"frequency_cm-1": 133, "symmetry": "Bu (⊥ b)", "relative_intensity": 0, "raman_active": false, "kinetic_energy": "Pd 61%, F 36%"}, {"frequency_cm-1": 148, "symmetry": "Au (∥ b)", "relative_intensity": 5, "raman_active": false, "kinetic_energy": "Pd 73%, F 21%"}, {"frequency_cm-1": 148, "symmetry": "Bu (⊥ b)", "relative_intensity": 0, "raman_active": false, "kinetic_energy": "Pd 64%, F 32%"}, {"frequency_cm-1": 178, "symmetry": "Bu (⊥ b)", "relative_intensity": 3, "raman_active": false, "kinetic_energy": "Pd 80%, F 20%"}, {"frequency_cm-1": 180, "symmetry": "Ag", "relative_intensity": null, "raman_active": true, "kinetic_energy": "F 100%"}, {"frequency_cm-1": 184, "symmetry": "Bu (⊥ b)", "relative_intensity": 4, "raman_active": false, "kinetic_energy": "Pd 55%, F 44%"}, {"frequency_cm-1": 208, "symmetry": "Ag", "relative_intensity": null, "raman_active": true, "kinetic_energy": "F 99%"}, {"frequency_cm-1": 211, "symmetry": "Bg", "relative_intensity": null, "raman_active": true, "kinetic_energy": "F 100%"}, {"frequency_cm-1": 221, "symmetry": "Au (∥ b)", "relative_intensity": 1, "raman_active": false, "kinetic_energy": "F 90%"}, {"frequency_cm-1": 226, "symmetry": "Bu (⊥ b)", "relative_intensity": 0, "raman_active": false, "kinetic_energy": "F 80%, Pd 20%"}, {"frequency_cm-1": 238, "symmetry": "Au (∥ b)", "relative_intensity": 2, "raman_active": false, "kinetic_energy": "F 88%"}, {"frequency_cm-1": 244, "symmetry": "Ag", "relative_intensity": null, "raman_active": true, "kinetic_energy": "F 100%"}, {"frequency_cm-1": 252, "symmetry": "Bu (⊥ b)", "relative_intensity": 2, "raman_active": false, "kinetic_energy": "F 87%"}, {"frequency_cm-1": 271, "symmetry": "Ag", "relative_intensity": null, "raman_active": true, "kinetic_energy": "F 100%"}, {"frequency_cm-1": 287, "symmetry": "Bg", "relative_intensity": null, "raman_active": true, "kinetic_energy": "F 100%", "motion": "stretches Pd–F"}, {"frequency_cm-1": 321, "symmetry": "Bu (⊥ b)", "relative_intensity": 36, "raman_active": false, "kinetic_energy": "F 75%, Pd 25%", "motion": "stretches Pd–F"}, {"frequency_cm-1": 328, "symmetry": "Ag", "relative_intensity": null, "raman_active": true, "kinetic_energy": "F 100%", "motion": "stretches Pd–F"}, {"frequency_cm-1": 333, "symmetry": "Au (∥ b)", "relative_intensity": 3, "raman_active": false, "kinetic_energy": "F 70%, Pd 30%", "motion": "stretches Pd–F"}, {"frequency_cm-1": 334, "symmetry": "Bu (⊥ b)", "relative_intensity": 26, "raman_active": false, "kinetic_energy": "F 70%, Pd 30%", "motion": "stretches Pd–F"}, {"frequency_cm-1": 348, "symmetry": "Au (∥ b)", "relative_intensity": 2, "raman_active": false, "kinetic_energy": "F 85%", "motion": "stretches Pd–F"}, {"frequency_cm-1": 349, "symmetry": "Bu (⊥ b)", "relative_intensity": 40, "raman_active": false, "kinetic_energy": "F 80%, Pd 20%", "motion": "stretches Pd–F"}, {"frequency_cm-1": 386, "symmetry": "Bg", "relative_intensity": null, "raman_active": true, "kinetic_energy": "F 100%", "motion": "stretches Pd–F"}, {"frequency_cm-1": 408, "symmetry": "Au (∥ b)", "relative_intensity": 62, "raman_active": false, "kinetic_energy": "F 85%", "motion": "stretches Pd–F"}, {"frequency_cm-1": 417, "symmetry": "Bg", "relative_intensity": null, "raman_active": true, "kinetic_energy": "F 100%", "motion": "stretches Pd–F"}, {"frequency_cm-1": 470, "symmetry": "Bg", "relative_intensity": null, "raman_active": true, "kinetic_energy": "F 100%", "motion": "stretches Pd–F"}, {"frequency_cm-1": 471, "symmetry": "Ag", "relative_intensity": null, "raman_active": true, "kinetic_energy": "F 100%", "motion": "stretches Pd–F"}, {"frequency_cm-1": 503, "symmetry": "Au (∥ b)", "relative_intensity": 74, "raman_active": false, "kinetic_energy": "F 75%, Pd 25%", "motion": "stretches Pd–F"}, {"frequency_cm-1": 504, "symmetry": "Ag", "relative_intensity": null, "raman_active": true, "kinetic_energy": "F 100%", "motion": "stretches Pd–F"}, {"frequency_cm-1": 505, "symmetry": "Bu (⊥ b)", "relative_intensity": 100, "raman_active": false, "kinetic_energy": "F 75%, Pd 25%", "motion": "stretches Pd–F"}, {"frequency_cm-1": 513, "symmetry": "Au (∥ b)", "relative_intensity": 6, "raman_active": false, "kinetic_energy": "F 76%, Pd 24%", "motion": "stretches Pd–F"}, {"frequency_cm-1": 518, "symmetry": "Bu (⊥ b)", "relative_intensity": 3, "raman_active": false, "kinetic_energy": "F 76%, Pd 24%", "motion": "stretches Pd–F"}]}, "ground_state": {"method": "r²SCAN", "program": "dft", "energy_above_hull_meV_per_atom": 56, "magnetic_order": "antiferromagnetic"}, "notes_on_the_results": {"notes": ["The Born charges, as means over directions and each element's atoms, are 1.41 for Ag, 2.03 for Pd and −1.10 for F. A line's dipole needn't follow from the mean Born charges, since their principal values run from 0.23 to 2.82 for Pd and from −1.89 to −0.40 for F.", "The polar mode at 17 cm⁻¹ is so soft that it would need more k-points than we allow.", "The lowest vibration at Γ, at 17 cm⁻¹, is too near zero to tell whether the crystal would distort.", "The remaining notes are on the crystal's structure and ground state.", "The crystal's relaxation began in space group Imma with 16 atoms in the primitive cell, and didn't keep that symmetry.", "Without a U, the gap in r²SCAN of a compound with moments on an open d shell can be several times too narrow."]}, "run_times": {"this_property": ["r²SCAN finite-difference Γ-point phonons with their ground state (32 atoms, 96 k-points, spin-polarised): 65 min on 16 vCPUs (Intel Xeon).", "r²SCAN single point with Berry-phase polarisation, 28 runs (32 atoms, 6×6×6 k-mesh, spin-polarised): 80 s to 7.7 min each on 16 vCPUs, summing to 2.2 h.", "HSE06 single point (32 atoms, 18 k-points, spin-polarised): 2.0 min on 16 vCPUs (Intel Xeon).", "HSE06 DFPT permittivity and Born charges with their ground state (32 atoms, 18 k-points, further k-points of its own for the field's response, spin-polarised): 36 min on 32 vCPUs (Intel Xeon).", "Together these used 73 vCPU-hours."]}}